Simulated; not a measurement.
{"formula": "Sn2GeTe3", "space_group": "Pm", "property": "band gap", "method": {"name": "HSE06, without phonons or spin–orbit coupling, but for the values that name the coupling", "program": "dft", "known_error": "In our tests on 27 semiconductors to which it gave under 1 eV, HSE06 missed the measured gap by 0.2 eV on average."}, "notes": ["The change that spin–orbit coupling makes to the gap is from HSE06 made self-consistent with it.", "The gap with the coupling is the one to compare with measurement.", "In our tests on 16 gaps under 4 eV, HSE06 with the coupling was 0.2 eV narrower than measured on average, and it can be 1 eV narrower in an ionic crystal.", "Coordinates of k are in the reciprocal axes of the conventional cell.", "The remaining notes are on the crystal's structure and ground state.", "The ground state's band edges weren't searched for again with spin–orbit coupling, so its gap with that may be too wide. The ground state's two gaps alone don't show whether spin–orbit coupling has inverted the bands."], "caution": "Some of these results are doubtful; see the notes after them.", "structure": {"cell": {"a": 12.523, "b": 4.368, "c": 13.471, "beta": 91.91}, "sites": [["Sn", "1a", 0, 0, 0], ["Sn", "1a", 0.0003, 0, 0.6657], ["Sn", "1a", 0.0038, 0, 0.3346], ["Sn", "1a", 0.5011, 0, 0.6713], ["Sn", "1a", 0.5035, 0, 0.0046], ["Sn", "1a", 0.5062, 0, 0.3382], ["Sn", "1b", 0.2552, 0.5, 0.8269], ["Sn", "1b", 0.2573, 0.5, 0.1689], ["Ge", "1b", 0.2661, 0.5, 0.4959], ["Ge", "1b", 0.758, 0.5, 0.8208], ["Ge", "1b", 0.7598, 0.5, 0.1554], ["Ge", "1b", 0.7633, 0.5, 0.4884], ["Te", "1a", 0.2434, 0, 0.67], ["Te", "1a", 0.2441, 0, 0.0126], ["Te", "1a", 0.2476, 0, 0.3556], ["Te", "1a", 0.7442, 0, 0.684], ["Te", "1a", 0.7457, 0, 0.0186], ["Te", "1a", 0.7482, 0, 0.3516], ["Te", "1b", 0.4903, 0.5, 0.513], ["Te", "1b", 0.4973, 0.5, 0.8465], ["Te", "1b", 0.4996, 0.5, 0.1806], ["Te", "1b", 0.9851, 0.5, 0.8421], ["Te", "1b", 0.9873, 0.5, 0.1763], ["Te", "1b", 0.9871, 0.5, 0.5087]], "relaxed_in": "r²SCAN+rVV10", "starting_structure": "a calculated one from the Alexandria database"}, "values": {"band_gap_eV": 0.28, "gap_type": "direct", "valence_top_at": "zone-boundary point k = (0, 0.5, 0)", "conduction_bottom_at": "zone-boundary point k = (0, 0.5, 0)", "least_direct_gap_eV": 0.28, "band_gap_with_spin_orbit_eV": 0.15, "least_direct_gap_with_spin_orbit_eV": 0.15}, "ground_state": {"method": "r²SCAN+rVV10", "program": "dft", "energy_above_hull_meV_per_atom": 24, "band_gap_eV": 0.18, "band_gap_with_spin_orbit_eV": 0.12, "magnetic_order": "none"}, "notes_on_the_results": {"notes": ["In so narrow a gap the coupling may have inverted the bands, which this calculation doesn't check."]}, "run_times": {"this_property": ["HSE06 single point with band energies, 3 runs (24 atoms, 18 k-points): from 50 s (bands at 5 k-points) to 2.1 min (bands at 7 k-points) on 32 vCPUs, summing to 4.4 min.", "HSE06 single point with band energies, 3 runs (24 atoms, 6 k-points): from 1.9 min (bands at 8 k-points) to 3.0 min (bands at 5 k-points) on 16 vCPUs (Intel Xeon), summing to 7.8 min.", "HSE06+SOC single point with band energies, 8 runs (24 atoms, 18 k-points): from 14 min (bands at 1 k-point) to 44 min (bands at 6 k-points) on 16 vCPUs, summing to 4.6 h.", "Together these used 78 vCPU-hours."]}}